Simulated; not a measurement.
{"what": "The passage of one Se atom through monolayer h-BN with a four-atom hole (one N and its three neighbours) whose 6 rim atoms each carry one H.", "series": ["Non-metal atoms through monolayer h-BN with a four-atom hole (one N and its three neighbours) whose 6 rim atoms each carry one H (the atom changes)", "Se atoms through openings in monolayer h-BN (the opening changes)"], "method": "Plane-wave PAW DFT in VASP 6.6.1, with Gaussian smearing of 0.01 eV, and a correction of the energy for the cell's dipole. Structures, and every value that names no other method, are from r²SCAN+rVV10 on Γ alone, at its own lattice constant. Structures, paths and vibrations are on quicker settings (450 eV, coarser grids and softer datasets), and the values under energies are single points at 500 eV. At each minimum and top the next lower total moment was tried too. So was the next higher, if the free guest and the empty sheet have that much, if moments were opposed, or if the gap for turning a spin was under 1.2 eV. Where a low-lying state had two or more unpaired electrons on separate atoms, one start with those opposed was tried as well. The values of HSE06+D3(BJ), rev-vdW-DF2, RPBE+D3(0) are single points at those structures, from r²SCAN+rVV10's lowest spin state and any of another total within 0.4 eV, and not their own minima or saddles. D3 is added by the library dftd3, with no three-body term. The periodic cell is neutral, with one guest, and the sheet free-standing, with no substrate or field. Spin is collinear, with no spin–orbit coupling. Energies are static, with no zero-point or thermal terms, except where they say so.", "search": "The learned potential PET-MAD-S 1.6 proposed the structures: it dropped the atom on up to ten spots of each face (or of one, where they're alike) and put it at 16 random places in the sheet, all within 3.1 Å of the defect's middle, and relaxed 2 ways through, of which 1 had its minima relaxed in DFT. The minima and tops given here were then relaxed in r²SCAN+rVV10, with every atom free and the cell fixed, by our own optimiser. A hop's images were roughly relaxed across it, each with a spring to its proposed place, and its saddle was then converged with no spring. A saddle's order was tested only in the guest's own vibrations. The atom was also dropped into the widest channel in r²SCAN+rVV10 itself, and straight over the potential's best landing if that lay within the sheet and no other drop had reached it. The potential disfavours an unbonded atom, so DFT also tried it in the widest straight channel, which promised no lower way. The path is the lowest over all those hops, which may be joined through copies by symmetry. Hops that looked far lower than the highest weren't climbed. No path was tried on which the atom stays behind in place of one of the sheet's, or carries one away, so a lower route may exist.", "lab_check": "This kind missed its only measured barrier: r²SCAN+rVV10 gives 4.2 eV for H through flat graphene, four times the 1.0 eV that one lab infers for it (Sun et al., arXiv:1912.09220), perhaps of another process. H's binding to graphene is within 3% of a value inferred from its lifetime on graphite, and Si's bond in graphene's vacancy within 4% of its imaged length. Six of seven observed sites or moments are right. The exception is H on h-BN, which is seen on B in a thin film, and here rests unbonded. Nothing is checked for the chalcogenides, or for a barrier at a defect.", "known_errors": "The search can miss a lower path or minimum. Two random cases that were searched again, harder and from another seed, gave the same within 1 meV, which is too few to say how often. The cell's size is still untested for atoms. The other functionals are at the main one's lattice constant, so part of their spread is strain. In graphene and h-BN, RPBE gains about 0.8 eV for each Å by which the sheet's bonds lengthen in all, which can be most of a low barrier, and rev-vdW-DF2 a third of that. ", "definitions": "A minimum counts if the guest has pulled none of the sheet's atoms from its place and lies within 3.9 Å of the defect's axis, or else only where no other was found. A landing is the lowest such one that an atom dropped from that side relaxed into, which can lie within the sheet, or any lower one on the paths at over 0.5 Å from the middle on that side, if the way from there has the same top. A barrier is the path's top over that landing, so it leaves out the energy to get away again afterwards. The binding energy is the free atom's and the empty sheet's, less that of the deepest minimum that counts, which needn't lie on the path. A height is over the sheet's middle plane, as that lies about the atom. ", "empty_sheet": {"cell": "B33N35H6", "lattice_constant_A": 2.498, "faces_are_alike": true, "widest_straight_channel_radius_to_the_nuclei_A": 1.78, "buckling_A": 1.87, "cell_moment_muB": 0, "gap_between_the_cells_levels_at_Γ_eV": {"r²SCAN+rVV10": 4.97, "HSE06+D3(BJ)": 5.49}, "about": "It was relaxed from the lowest form that an earlier search, in our DFT code, had found from starts near the plain cut. One whose atoms have hopped to other sites could be lower.", "largest_move_as_the_opening_relaxed_A": 1.53}, "free_atom_moment_muB": {"r²SCAN+rVV10": 2.0, "HSE06+D3(BJ)": 2.0, "rev-vdW-DF2": 2.0, "RPBE+D3(0)": 2.0}, "outcome": "In r²SCAN+rVV10 the top lies 0.9 eV over the free atom, so a landed atom leaves the sheet more easily than it passes, unless leaving has as high a barrier, which wasn't calculated.", "energies": {"barrier_from_above_eV": {"r²SCAN+rVV10": 1.62, "HSE06+D3(BJ)": 1.69, "rev-vdW-DF2": 1.5, "RPBE+D3(0)": 1.47}, "binding_energy_eV": {"r²SCAN+rVV10": 0.72, "HSE06+D3(BJ)": 0.74, "rev-vdW-DF2": 0.92, "RPBE+D3(0)": 0.68}, "top_over_the_free_atom_eV": {"r²SCAN+rVV10": 0.9, "HSE06+D3(BJ)": 0.95, "rev-vdW-DF2": 0.58, "RPBE+D3(0)": 0.79}, "deepest_minimum_over_an_adatom_on_the_perfect_sheet_eV": {"r²SCAN+rVV10": -0.27, "HSE06+D3(BJ)": -0.26, "rev-vdW-DF2": -0.25, "RPBE+D3(0)": -0.27}, "top_over_an_adatom_on_the_perfect_sheet_eV": {"r²SCAN+rVV10": 1.35, "HSE06+D3(BJ)": 1.43, "rev-vdW-DF2": 1.25, "RPBE+D3(0)": 1.2}}, "agreement": {"barrier_from_above": "The 4 functionals span 0.22 eV (14% of r²SCAN+rVV10's value), and agree on the sign.", "binding_energy": "The 4 functionals span 0.24 eV (33% of r²SCAN+rVV10's value), and agree on the sign.", "top_over_the_free_atom": "The 4 functionals span 0.37 eV (41% of r²SCAN+rVV10's value), and agree on the sign.", "note": "At the top the sheet's bonds are 0.44 Å longer in all than at the landing. By a fit across our cases, that alone lowers RPBE+D3(0)'s value by about 0.4 eV, as the sheet isn't at its own lattice constant, so the spread here isn't that of the fully relaxed methods."}, "the_guest's_vibrations_per_cm": {"about": "Harmonic, and negative where imaginary. The sheet is held still, so the top's lowest, which is taken as the one along the path, can be real. Those under about 100, or 200 for H, are within the noise.", "at_the_landing_from_above": [69, 112, 208], "at_the_top": [-36, 179, 232]}, "what_zero_point_energy_would_add_to_the_barrier_eV": 0.0, "rates": {"about": "Passages a second of an atom at the upper landing, by harmonic transition-state theory with no tunnelling: the prefactor times exp(−barrier/kT). The prefactor has only the guest's own vibrations and zero-point energy, with the sheet held still and soft or imaginary modes taken as at least 50 cm⁻¹, so it's rough, by a factor of ten or more. It leaves out getting away on the far side, and the atom's leaving, pairing or etching the sheet by easier ways.", "at_25_C": {"log10_of_the_prefactor_per_s": 12.1, "log10_of_the_rate_per_s": {"r²SCAN+rVV10": -15.3, "HSE06+D3(BJ)": -16.5, "rev-vdW-DF2": -13.3, "RPBE+D3(0)": -12.8}, "spread_in_decades": 3.7}, "at_400_C": {"log10_of_the_prefactor_per_s": 12.1, "log10_of_the_rate_per_s": {"r²SCAN+rVV10": -0.1, "HSE06+D3(BJ)": -0.6, "rev-vdW-DF2": 0.8, "RPBE+D3(0)": 1.1}, "spread_in_decades": 1.6}}, "landing_from_above": {"height_A": 2.16, "nearest_neighbours_A": {"N": [2.03]}, "moment_in_the_guest's_paw_sphere_muB": 0.0, "guest_bader_charge_e": -0.23, "largest_move_of_a_sheet_atom_A": 0.63, "cell_moment_muB": 0, "gap_between_the_cells_levels_at_Γ_eV": {"r²SCAN+rVV10": 2.81, "HSE06+D3(BJ)": 3.72}}, "top_of_the_path": {"height_A": 0.13, "nearest_neighbours_A": {"N": [1.99]}, "moment_in_the_guest's_paw_sphere_muB": 0.0, "guest_bader_charge_e": -0.24, "largest_move_of_a_sheet_atom_A": 0.99, "cell_moment_muB": 0, "gap_between_the_cells_levels_at_Γ_eV": {"r²SCAN+rVV10": 2.38, "HSE06+D3(BJ)": 3.32}, "energy_of_deforming_the_sheet_alone_eV": 1.67}, "held_in_the_widest_channel": {"about": "In r²SCAN+rVV10 on the quicker settings, with the atom held at the height at which that is narrowest, and all else roughly relaxed on a spring. It needn't be a minimum or a saddle.", "over_the_free_atom_eV": 1.28}, "structures": {"about": "Cartesian positions in Å, from r²SCAN+rVV10, of the guest and then of 24 of the sheet's atoms about its way.", "cell": [[14.99, 0.0, 0.0], [-7.495, 12.982, 0.0], [0.0, 0.0, 14.0]], "empty": ["B -2.49 2.89 -0.25", "N -1.26 2.26 -0.65", "B 1.25 -3.62 0.21", "N 1.31 -2.20 0.04", "N 2.56 -0.04 -0.02", "B 0.00 2.96 -0.66", "N 1.26 2.32 -0.93", "N 0.00 4.36 -0.33", "B 2.53 -1.46 0.01", "B 3.76 0.72 -0.21", "B 2.51 2.92 -0.55", "N -3.77 -2.18 0.33", "B -3.75 0.71 0.25", "N -2.59 -0.04 0.66", "N -3.71 2.14 0.00", "B -1.27 -3.64 0.55", "B -2.56 -1.48 0.67", "N -1.39 -2.25 0.94", "H -0.58 -1.80 1.33", "H -1.76 0.47 0.91", "H -1.29 1.28 -0.89", "H 1.27 1.39 -1.31", "H 1.70 0.47 0.15", "H 0.45 -1.71 -0.14"], "landing_from_above": ["Se -0.52 2.05 1.89", "B -2.50 2.90 0.10", "N -1.16 2.20 -0.03", "B 1.25 -3.60 0.29", "N 1.33 -2.17 0.25", "N 2.58 -0.01 0.20", "B 0.07 2.95 -0.46", "N 1.25 2.29 -0.89", "N 0.01 4.37 -0.41", "B 2.55 -1.44 0.16", "B 3.76 0.74 -0.12", "B 2.52 2.91 -0.58", "N -3.78 -2.19 0.20", "B -3.77 0.69 0.37", "N -2.65 -0.09 0.81", "N -3.71 2.15 0.21", "B -1.29 -3.65 0.53", "B -2.61 -1.51 0.69", "N -1.45 -2.29 0.99", "H -0.69 -1.85 1.49", "H -1.91 0.37 1.34", "H -1.25 1.23 -0.33", "H 1.26 1.29 -1.01", "H 1.77 0.48 0.56", "H 0.46 -1.66 0.18"], "top_of_the_path": ["Se -0.46 0.58 0.08", "B -2.49 2.84 -0.10", "N -1.22 2.22 -0.76", "B 1.26 -3.60 0.26", "N 1.32 -2.19 0.01", "N 2.59 -0.05 -0.40", "B 0.09 3.02 -0.86", "N 1.31 2.48 -1.36", "N 0.04 4.36 -0.39", "B 2.54 -1.46 -0.19", "B 3.78 0.72 -0.50", "B 2.57 2.98 -0.83", "N -3.82 -2.21 0.53", "B -3.81 0.65 0.65", "N -2.91 -0.13 1.45", "N -3.66 2.09 0.27", "B -1.29 -3.62 0.73", "B -2.69 -1.52 1.11", "N -1.46 -2.28 1.25", "H -0.65 -1.81 1.62", "H -2.07 0.36 1.74", "H -1.51 1.85 -1.67", "H 1.28 1.52 -1.66", "H 1.69 0.42 -0.29", "H 0.44 -1.71 -0.17"]}, "run_times": ["r²SCAN+rVV10 relaxations of the perfect sheet's unit in VASP, at eight lattice constants (2 atoms): 412 s on 8 vCPUs (AMD EPYC).", "r²SCAN+rVV10 relaxation in VASP, with any trials of other spin states, 9 runs (74 to 75 atoms): 280 to 12,998 s each on 16 vCPUs (AMD EPYC, Intel Xeon).", "a search for resting places and paths, by the learned potential PET-MAD-S 1.6 (75 atoms): 1,103 s on 8 vCPUs (AMD EPYC).", "r²SCAN+rVV10 relaxation of one image across its path, in VASP, 13 runs (75 atoms): 398 to 4,208 s each on 16 vCPUs (AMD EPYC, Intel Xeon).", "r²SCAN+rVV10 search for a saddle in VASP, with the guest's vibrations and any trials of other spin states there (75 atoms): 1,247 s on 16 vCPUs (AMD EPYC).", "r²SCAN+rVV10 search for the lowest crossing of two spin states, in VASP, 2 runs (75 atoms): 5,890 to 12,723 s each on 16 vCPUs (Intel Xeon).", "single points in VASP, with any trials of other spin states, by r²SCAN+rVV10, rev-vdW-DF2, RPBE+D3(0), 3 runs (74 to 75 atoms): 448 to 1,089 s each on 16 vCPUs (AMD EPYC).", "single points in VASP, with any trials of other spin states, by r²SCAN+rVV10, HSE06+D3(BJ), 3 runs (74 to 75 atoms): 251 to 514 s each on 32 vCPUs (AMD EPYC, Intel Xeon).", "single points in VASP, with any trials of other spin states, by r²SCAN+rVV10 (74 atoms): 189 s on 16 vCPUs (AMD EPYC).", "the guest's vibrations by finite differences, in r²SCAN+rVV10, in VASP (75 atoms): 516 s on 16 vCPUs (AMD EPYC).", "single points in VASP, with any trials of other spin states, by r²SCAN+rVV10, rev-vdW-DF2, RPBE+D3(0) (1 atoms): 380 s on 8 vCPUs (AMD EPYC).", "single points in VASP, with any trials of other spin states, by r²SCAN+rVV10, HSE06+D3(BJ) (1 atoms): 263 s on 8 vCPUs (AMD EPYC).", "single points in VASP, with any trials of other spin states, by r²SCAN+rVV10 (1 atoms): 141 s on 8 vCPUs (AMD EPYC)."]}